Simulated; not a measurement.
{"formula": "Ca4Al6WO16", "space_group": "I-4", "property": "electric field gradients and quadrupole couplings", "method": {"name": "r²SCAN", "program": "dft", "known_error": "In our tests on 74 crystals, 83 quadrupole couplings of various elements lay typically 10% from the measured ones, and within 25% four times in five, though small ones can be far off."}, "notes": ["The gradients are for atoms at rest. Vzz is the tensor's principal value of largest size. A coupling is the size of eQVzz/h, for the isotope's tabulated quadrupole moment Q (Stone, IAEA, INDC(NDS)-0833, 2021). A site's number counts its element's sites in the structure's order.", "Spin–orbit coupling is left out, which can move the gradients at and beside W. In our tests it moved some heavy elements' by next to nothing, and Bi's in Bi₂Se₃ by over half.", "We haven't compared a gradient at W with measurement, so the known error doesn't cover it.", "The remaining notes are on the crystal's structure and ground state.", "In a wide-gap oxide of Ti, V, Nb, Ta, Mo or W, the gap in r²SCAN is typically 0 to 15% below the measured edge of absorption, by our tests."], "caution": "Some of these results are doubtful; see the notes after them.", "values": {"sites": {"Ca": {"Vzz_1e21_V_per_m2": 3.77, "asymmetry": 0.57, "isotope": "43Ca", "quadrupole_coupling_size_MHz": 3.72, "highest_NQR_line_MHz": 0.771}, "Al1": {"Vzz_1e21_V_per_m2": 0.59, "asymmetry": 0.0, "Vzz_axis": "along c", "isotope": "27Al", "quadrupole_coupling_size_MHz": 2.1, "highest_NQR_line_MHz": 0.631}, "Al2": {"Vzz_1e21_V_per_m2": 1.51, "asymmetry": 0.0, "Vzz_axis": "along c", "isotope": "27Al", "quadrupole_coupling_size_MHz": 5.34, "highest_NQR_line_MHz": 1.6}, "Al3": {"Vzz_1e21_V_per_m2": 1.64, "asymmetry": 0.09, "Vzz_axis": "at 51° to its shortest bond (to O)", "isotope": "27Al", "quadrupole_coupling_size_MHz": 5.8, "highest_NQR_line_MHz": 1.74}, "W": {"Vzz_1e21_V_per_m2": -3.43, "asymmetry": 0.0}, "O1": {"Vzz_1e21_V_per_m2": 2.57, "asymmetry": 0.44, "isotope": "17O", "quadrupole_coupling_size_MHz": 1.59, "highest_NQR_line_MHz": 0.46}, "O2": {"Vzz_1e21_V_per_m2": -1.05, "asymmetry": 0.5, "isotope": "17O", "quadrupole_coupling_size_MHz": 0.65, "highest_NQR_line_MHz": 0.186}, "O3": {"Vzz_1e21_V_per_m2": 2.51, "asymmetry": 0.9, "isotope": "17O", "quadrupole_coupling_size_MHz": 1.56, "highest_NQR_line_MHz": 0.419}, "O4": {"Vzz_1e21_V_per_m2": 2.28, "asymmetry": 0.77, "isotope": "17O", "quadrupole_coupling_size_MHz": 1.41, "highest_NQR_line_MHz": 0.387}}}, "structure": {"cell": {"a": 9.249, "c": 9.456}, "sites": [["Ca", "8g", 0.2137, 0.2494, 0.0164], ["Al", "2a", 0, 0, 0], ["Al", "2b", 0, 0, 0.5], ["Al", "8g", 0.0158, 0.2476, 0.7437], ["W", "2c", 0, 0.5, 0.25], ["O", "8g", 0.0153, 0.8434, 0.9024], ["O", "8g", 0.0209, 0.3448, 0.1412], ["O", "8g", 0.0688, 0.1496, 0.5942], ["O", "8g", 0.1484, 0.667, 0.7081]], "relaxed_in": "r²SCAN", "starting_structure": "a calculated one from the Alexandria database"}, "ground_state": {"method": "r²SCAN", "program": "dft", "energy_above_hull_meV_per_atom": 35, "magnetic_order": "none"}, "notes_on_the_results": {"notes": ["By Löwdin's projections, Al1's p orbital along the axis of Vzz holds 0.38 electrons, and the two across it 0.43 each on average; Al2's p orbital along the axis of Vzz holds 0.37 electrons, and the two across it 0.41 each on average; Al3's p orbital along the axis of Vzz holds 0.37 electrons, and the two across it 0.42 each on average. These counts move charge from anions to cations, so they compare only between sites with like neighbours, and to about 0.03 electron. In our tests an imbalance of under 0.2 electron followed the gradient poorly.", "Where the asymmetry is near 1, Vzz's sign and axis say little."]}, "run_times": {"this_property": ["r²SCAN single point with electric field gradients (27 atoms, 96 k-points): 8 s on 16 vCPUs (AMD EPYC).", "r²SCAN single point (27 atoms, 96 k-points): 14 s on 16 vCPUs (AMD EPYC).", "Together these used 5.9 vCPU-minutes."]}}